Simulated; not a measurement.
{"formula": "GaAl4Sb5", "space_group": "Imm2", "property": "lattice thermal conductivity", "of": {"temperature_K": 600}, "method": {"name": "the phonons' Boltzmann equation with three-phonon, four-phonon and isotope scattering, and wave-like tunnelling between branches, on forces from r²SCAN+rVV10", "program": "The DFT code, phono3py 4.13 and FourPhonon 1.3, with our own scripts for the force constants", "known_error": "In our test of r²SCAN near 300 K on 44 crystals that are bonded in three dimensions, it lay typically 13% above single crystals' measured values and 50% above polycrystals', and one in ten was off by a factor of 2."}, "notes": ["Ga and Al are ordered here on sites with like surroundings, over which a real sample may mix them at random. The conductivity is the ordered model's. Scattering by disorder is left out, so the disordered alloy's may be several times lower, above all where it mixes unlike masses.", "The conductivity is a mean over directions, for the perfect lattice as it is at 0 K, whether or not that survives to this temperature.", "The force constants were fitted to the forces in 142 randomly displaced supercells, with Born charges found by perturbation theory with r²SCAN.", "The strongest bonds set the cubic forces' share, which says little of a loosely held atom.", "The carriers' medians are weighted by the heat that each mode carries, and that of the free path needn't be the product of the other two. These medians follow whichever modes still carry the heat, so more scattering can raise them.", "Branches are counted from the lowest at each wavevector.", "The phonons' mesh has 990 wavevectors, and a listed mode's share of the heat is that of all its equivalent wavevectors together. The modes nearest Γ also stand for the longer waves that the mesh misses, so their shares, and those of the lowest frequencies, depend on the mesh. The four-phonon rates are sampled at random, so the lifetime and share of a mode that is scattered mostly that way can be far off.", "Tunnelling between branches is in the conductivity, and is left out of the shares of the heat and of the medians.", "The grains' walls are taken to scatter every phonon. The values by axis within one grain have the bulk crystal's tunnelling.", "An element's sites are numbered in the order in which the structure lists them.", "Wavevectors q are in the reciprocal axes of the conventional cell. After ≡ comes the shortest equivalent one.", "The values leave out spin–orbit coupling.", "The remaining notes are on the crystal's structure and ground state.", "The gap in r²SCAN+rVV10 is typically 20 to 30% too narrow, by our tests.", "With spin–orbit coupling a gap in r²SCAN+rVV10 is usually too narrow, so it needn't be nearer the real one than the gap without."], "structure": {"cell": {"a": 4.35, "b": 21.729, "c": 6.142}, "sites": [["Ga", "2a", 0, 0, 0], ["Al", "4d", 0, 0.1996, 0.0005], ["Al", "4d", 0, 0.4004, 0.0001], ["Sb", "2b", 0, 0.5, 0.7476], ["Sb", "4d", 0, 0.0994, 0.7503], ["Sb", "4d", 0, 0.2999, 0.7506]], "relaxed_in": "r²SCAN+rVV10", "starting_structure": "a calculated one from the Materials Project"}, "values": {"conductivity_W_per_m_K": 16, "conductivity_by_axis_W_per_m_K": {"a": 17, "b": 14, "c": 16}, "isotopically_pure_conductivity_W_per_m_K": 16, "conductivity_in_100_nm_grains_W_per_m_K": 5.7, "conductivity_by_axis_within_one_100_nm_grain_W_per_m_K": {"a": 7.0, "b": 4.5, "c": 5.6}, "frequency_below_which_heat_is_carried_in_100_nm_grains_cm-1": {"50%": 62, "90%": 116}, "percent_of_heat_by_the_lowest_three_branches_in_100_nm_grains": 42, "lattice_thermal_diffusivity_mm2_per_s": 11, "isochoric_heat_capacity_MJ_per_m3_K": 1.4, "heat_carriers": {"median_free_path_nm": 330, "median_speed_km_per_s": 2.5, "median_lifetime_ps": 130, "percent_of_heat_capacity_that_carries_half_the_heat": 0.74}, "frequency_below_which_heat_is_carried_cm-1": {"50%": 38, "90%": 90}, "percent_of_heat_by_frequency_cm-1": {"0 to 40": 54, "40 to 60": 23, "60 to 80": 9, "80 to 100": 7, "100 to 120": 4, "over 120": 3}, "percent_of_heat_by_branch": {"1": 24, "2": 26, "3": 22, "4": 4, "5": 2, "6": 2, "7 to 30": 18}, "modes_that_carry_the_most_heat": [{"branch": 3, "at": "q = (1/15, 1/3, 0)", "equivalent_wavevectors": 4, "frequency_cm-1": 32, "speed_km_per_s": 4.3, "lifetime_ps": 300, "percent_of_heat": 3.3}, {"branch": 3, "at": "q = (0, 1/3, 0)", "equivalent_wavevectors": 2, "frequency_cm-1": 24, "speed_km_per_s": 4.7, "lifetime_ps": 420, "percent_of_heat": 3.1}, {"branch": 3, "at": "q = (0, 1/3, 1/11)", "equivalent_wavevectors": 4, "frequency_cm-1": 35, "speed_km_per_s": 4.8, "lifetime_ps": 230, "percent_of_heat": 3.1}, {"branch": 3, "at": "q = (1/15, 0, 0)", "equivalent_wavevectors": 2, "frequency_cm-1": 25, "speed_km_per_s": 4.7, "lifetime_ps": 350, "percent_of_heat": 2.7}, {"branch": 3, "at": "q = (0, 0, 1/11)", "equivalent_wavevectors": 2, "frequency_cm-1": 22, "speed_km_per_s": 4.3, "lifetime_ps": 340, "percent_of_heat": 2.1}, {"branch": 3, "at": "q = (1/15, 0, 1/11)", "equivalent_wavevectors": 4, "frequency_cm-1": 35, "speed_km_per_s": 4.8, "lifetime_ps": 140, "percent_of_heat": 1.9}, {"branch": 2, "at": "q = (1/15, 1/3, 1/11)", "equivalent_wavevectors": 8, "frequency_cm-1": 26, "speed_km_per_s": 2.9, "lifetime_ps": 210, "percent_of_heat": 1.8}, {"branch": 3, "at": "q = (1/15, 1/3, 1/11)", "equivalent_wavevectors": 8, "frequency_cm-1": 41, "speed_km_per_s": 4.3, "lifetime_ps": 95, "percent_of_heat": 1.8}], "heat_capacity_weighted_anharmonic_linewidth_percent_of_frequency": 0.99, "cubic_forces_at_classical_thermal_displacements_percent_of_harmonic": 24, "four_phonon_percent_of_heat_carrying_phonons_scattering": 26, "tunnelling_percent_of_conductivity": 1}, "ground_state": {"method": "r²SCAN+rVV10", "program": "dft", "energy_above_hull_meV_per_atom": 1, "magnetic_order": "none"}, "notes_on_the_results": {"notes": ["The conductivity would be 51% higher without four-phonon scattering, and 1% higher in the relaxation-time approximation.", "Our own correction for the longest sound waves, which phono3py's mesh samples poorly, gives 13% of the conductivity.", "Tunnelling isn't calculated again for the mean values without four-phonon scattering, with one isotope of each element and in grains, but is held at 0.22 W/(m K).", "By the fitted force constants, the lowest optical mode at Γ is 52 cm⁻¹, moving the atoms mostly along a, with 71% of its kinetic energy on Sb (36% on Sb3 and 34% on Sb1) and 21% on Ga; and the lowest mode of the waves that double the cell, at the zone-boundary point q = (0, 0, 1) ≡ (0, 1, 0), is 31 cm⁻¹, moving the atoms mostly along a, with 72% of its kinetic energy on Sb (35% on Sb2 and 32% on Sb1) and 19% on Ga. Under 40 cm⁻¹ the fit can be off by tens of cm⁻¹, and can hide a weak instability.", "A separate calculation of its harmonic spectrum, by frozen waves, found no imaginary mode at its own wavevectors."]}, "run_times": {"this_property": ["Drawing of randomly displaced supercells: 1 s on 4 vCPUs (AMD EPYC).", "r²SCAN+rVV10 single point, 146 runs: from 7 s (40 atoms, 6 k-points) to 24 s (50 atoms, 6 k-points) on 16 vCPUs (AMD EPYC), summing to 29 min.", "r²SCAN DFPT permittivity and Born charges with their ground state (10 atoms, 64 k-points, 432-point k-mesh for the density and further k-points of its own for the field's response): 61 s on 16 vCPUs (Intel Xeon).", "phono3py and FourPhonon, phonon Boltzmann transport with three-phonon scattering and randomly sampled four-phonon processes, after a fit of force constants to given forces (10 atoms, 990 three-phonon q-points): 4.1 min on 16 vCPUs (Intel Xeon).", "Together these used 9.2 vCPU-hours."]}}